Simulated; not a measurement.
{"formula": "RbMg(CO3)F", "space_group": "P-62m", "property": "surface energy and band edges", "of": {"face": "(1 1 -2 0)", "terminations": ["2 Rb, with 2 O at 0.46 Å beneath it as cut", "MgF, with Mg2OF2 at 0.74 Å beneath it as cut"]}, "method": {"name": "r²SCAN on a slab, with HSE06 for the band edges that are marked so", "program": "dft", "known_error": "In our tests on ten faces, ionisation energies were on average 0.4 eV off in HSE06 and 0.8 in r²SCAN, and up to 1.1 and 1.7 too low (MgO), and seven faces' affinities 0.3 and 0.4 eV off on average, and up to 0.9 and 1.2; the surface energy is untested."}, "notes": ["The slab's two sides differ, so its energy and stress are their means, and any pair of numbers is in the order of the terminations.", "The slab is bare and stoichiometric. A learned potential (PET-OMat) chose its cut and starting positions, from which r²SCAN relaxed it, with its middle held. A reconstruction may have been missed.", "The remaining notes are on the crystal's structure and ground state.", "The gap in r²SCAN is typically 20 to 30% too narrow, by our tests."], "values": {"mean_surface_energy_J_per_m2": 0.55, "ionisation_energy_eV": [4.45, 6.01], "electron_affinity_eV": [-1.13, 0.43], "ionisation_energy_hse06_eV": [5.36, 6.93], "electron_affinity_hse06_eV": [-1.42, 0.16], "mean_tensile_surface_stress_averaged_over_directions_N_per_m": 1.2, "outer_atoms_move_out_from_slab_middle_A": [{"Rb": -0.3}, {"Mg": -0.14, "F": 0.3}]}, "structure": {"cell": {"a": 9.017, "c": 3.934}, "sites": [["Rb", "3f", 0.3846, 0, 0], ["Mg", "3g", 0.7211, 0, 0.5], ["C", "1b", 0, 0, 0.5], ["C", "2d", "1/3", "2/3", 0.5], ["O", "3g", 0.1425, 0, 0.5], ["O", "6k", 0.2012, 0.6849, 0.5], ["F", "3f", 0.7233, 0, 0]], "relaxed_in": "r²SCAN", "starting_structure": "a measured one from the Crystallography Open Database", "slab": {"atoms": 105, "thickness_A": 22.5, "surface_cell": {"a": 3.93, "b": 15.62, "gamma": 90.0}}}, "ground_state": {"method": "r²SCAN", "program": "dft", "energy_above_hull_meV_per_atom": 0, "magnetic_order": "none"}, "notes_on_the_results": {"notes": ["The slab's lowest empty level lies 1.3 eV below the crystal's conduction band. It isn't counted as a state of the face, since it is bound by under 0.7 eV, if at all, and so probably spreads into the vacuum.", "The cut breaks 16.3 Rb–O (2.94 to 3.16 Å), 9.8 Rb–F (3.05 to 3.10 Å) and 6.5 Mg–O (2.00 to 2.18 Å) bonds per nm², for the two new faces together."]}, "run_times": {"this_property": ["The learned potential PET-OMat, first guess at the structure, which DFT may not use (21 atoms): 8 s on 4 vCPUs (AMD EPYC).", "The learned potential PET-OMat, screening and relaxations of candidate slabs, 3 runs (at most 128 atoms): from 2.6 min (1 face) to 14 min (9 faces) on 16 vCPUs (AMD EPYC), summing to 27 min.", "r²SCAN single point, 8 runs (cell with vacuum): from 20 s (63 atoms, 9 k-points) to 52 s (105 atoms, 12 k-points) on 16 vCPUs (AMD EPYC), summing to 4.4 min.", "r²SCAN single point, 6 runs: from 10 s (21 atoms, 63 k-points) to 38 s (63 atoms, 4 k-points, cell with vacuum) on 4 vCPUs (AMD EPYC), summing to 2.4 min.", "r²SCAN relaxation in a fixed cell, 6 runs (cell with vacuum): from 21 s (63 atoms, 4 k-points, 7 steps) to 73 s (105 atoms, 10 k-points, 5 steps) on 16 vCPUs (AMD EPYC), summing to 3.6 min.", "r²SCAN single point with band energies, 3 runs (cell with vacuum): from 52 s (105 atoms, 9 k-points, bands at 6 k-points) to 82 s (105 atoms, 12 k-points, bands at 21 k-points) on 16 vCPUs (AMD EPYC), summing to 3.2 min.", "r²SCAN single point with band energies, 2 runs (21 atoms, bands at 1 k-point): 8 s (20 k-points) and 11 s (54 k-points) on 4 vCPUs (AMD EPYC).", "HSE06 single point with band energies (21 atoms, 20 k-points, bands at 1 k-point): 15 s on 16 vCPUs (AMD EPYC).", "HSE06 single point, 3 runs (cell with vacuum): from 46 s to 85 s (both of those: 63 atoms, 4 k-points) on 16 vCPUs (AMD EPYC), summing to 3.4 min.", "Together these used 11 vCPU-hours.", "These runs were for 3 cuts of its faces together."]}}